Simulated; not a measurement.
{"material": "amorphous Ni₈₈P₁₂", "nominal_atomic_percent": {"Ni": 88, "P": 12}, "how_its_cells_were_made": "The learned potential PET-MAD-S 1.6 cooled 6 melts of about 100 atoms (starting temperature 1500 to 1700 K) at 17 to 19 K/ps, with its pressure corrected to DFT's, to 45% of their starting temperature, and then to 300 K in a few ps. VASP, in r²SCAN at one k-point, with collinear spin from a ferromagnetic start, then relaxed each glass's atoms and volume at 0 K. So fast a quench leaves more disorder than a real glass has, and the composition may really crystallise or unmix.", "cell": "Number 6 of 6. One cell's values scatter about the glass's.", "atoms_in_the_cell": {"Ni": 88, "P": 12}, "structure": {"method": "A learned potential's quench, relaxed in r²SCAN by VASP.", "cubic_cell_side_angstrom": 10.236, "positions_angstrom": {"Ni": [[10.24, 9.38, 8.26], [9.58, 6.35, 1.74], [8.22, 2.43, 9.35], [7.8, 0.41, 1.87], [9.75, 4.21, 3.31], [8.16, 1.31, 5.65], [3.58, 8.37, 10.08], [1.62, 6.99, 0.81], [6.33, 2.83, 4.95], [3.27, 2.21, 8.74], [4.08, 1.5, 4.76], [5.67, 6.47, 9.84], [1.92, 2.67, 0.52], [2.87, 9.11, 2.09], [8.46, 4.29, 1.27], [4.82, 7.48, 1.9], [2.46, 6.1, 5.54], [6.88, 4.32, 9.73], [4.86, 3.1, 2.99], [4.89, 6.46, 6.28], [2.89, 0.57, 0.26], [2.07, 4.96, 9.62], [9.37, 8.16, 0.14], [0.82, 5.43, 7.58], [7.41, 9.59, 4.37], [9.8, 2.77, 7.15], [6.75, 0.54, 10.01], [3.29, 8.13, 6.76], [0.81, 1.43, 8.97], [0.84, 4.25, 5.49], [5.25, 8.39, 8.34], [3.12, 3.61, 4.79], [7.01, 4.36, 3.22], [6.92, 5.29, 5.64], [9.42, 6.05, 5.94], [9.62, 0.22, 3.66], [1.61, 7.51, 8.67], [4.67, 0.24, 9.1], [5.68, 4.75, 7.77], [0.04, 2.21, 4.68], [8.43, 9.17, 6.59], [1.22, 0.68, 1.93], [5.52, 4.71, 1.41], [8.37, 8.29, 2.49], [2.76, 6.67, 2.87], [2.12, 8.45, 4.47], [8.37, 6.18, 3.8], [6.72, 8.4, 0.53], [6.64, 0.56, 7.57], [8.24, 2.32, 3.32], [7.69, 8.89, 8.77], [4.95, 10.11, 1.23], [7.23, 2.98, 7.21], [8.62, 3.78, 5.31], [3.73, 6.42, 8.41], [4.74, 5.4, 3.8], [1.57, 2.74, 2.95], [5.98, 1.07, 3.22], [1.86, 0.64, 4.23], [0.13, 0.29, 6.08], [9.56, 8.29, 4.67], [5.74, 2.42, 9.04], [9.71, 2.27, 1.31], [1.2, 9.3, 0.14], [2.11, 1.94, 6.45], [10.04, 3.92, 9.5], [6.8, 2.54, 1.28], [9.12, 0.36, 9.97], [4.44, 2.35, 0.76], [7.0, 6.87, 7.64], [0.78, 4.55, 1.4], [2.41, 9.88, 8.33], [3.17, 4.41, 1.78], [4.55, 9.4, 3.92], [0.67, 8.34, 2.57], [0.81, 7.92, 6.44], [9.38, 7.18, 8.04], [0.54, 6.4, 3.97], [7.08, 6.35, 1.77], [6.2, 7.36, 3.96], [4.22, 0.14, 6.76], [3.44, 1.23, 2.55], [8.43, 4.86, 7.81], [5.93, 8.71, 6.13], [4.32, 4.29, 9.61], [4.81, 2.46, 6.89], [8.11, 6.25, 9.86], [3.16, 4.37, 7.23]], "P": [[2.16, 9.89, 6.16], [9.72, 9.78, 1.58], [8.88, 0.87, 7.78], [1.46, 3.34, 8.1], [6.31, 9.09, 2.55], [4.02, 7.41, 4.55], [3.66, 6.18, 0.52], [0.1, 6.11, 9.74], [1.83, 4.8, 3.53], [4.92, 4.33, 5.74], [7.69, 7.41, 5.57], [5.97, 0.66, 5.47]]}}, "density": {"method": "The volume that VASP's r²SCAN gave after the learned potential's quench.", "known_error": "Against 31 measured amorphous metals it was 3% high on average, and its root-mean-square error in a change was 9%.", "g_per_cm3": 8.57}}